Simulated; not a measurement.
{"formula": "MgCd", "space_group": "Pmma", "property": "plasma frequency and Fermi velocity", "method": {"name": "r²SCAN", "program": "The DFT code and BoltzTraP2 26.3.1", "known_error": "In our tests on 28 metals, its plasma frequencies missed the measured ones by 13% in the median and were mostly too high, most of all in the magnets Fe and FeSn, at 1.7 and 2.6 times the measured."}, "notes": ["BoltzTraP2 interpolated the bands from 2700 irreducible k-points. The sums over the Fermi surface are at 300 K, without spin–orbit coupling. The plasma frequency is Drude's, unscreened. All electrons are taken to have one mean free path λ, which isn't calculated. Correlations that make electrons heavier are left out."], "caution": "The crystal's structure or ground state is in some doubt; see the notes after the results.", "values": {"plasma_frequency_eV": 6.74, "rms_fermi_velocity_1e5_m_per_s": 11.6, "resistivity_times_mean_free_path_1e-16_ohm_m2": 13.2, "lowest_plasma_frequency_eV": 6.12, "highest_plasma_frequency_eV": 7.34, "resistivity_times_mean_free_path_along_best_axis_1e-16_ohm_m2": 11.5, "resistivity_times_mean_free_path_along_worst_axis_1e-16_ohm_m2": 15.4}, "structure": {"cell": {"a": 4.953, "b": 3.213, "c": 5.248}, "sites": [["Mg", "2e", 0.25, 0, 0.1828], ["Cd", "2f", 0.25, 0.5, 0.6796]], "relaxed_in": "r²SCAN", "starting_structure": "a measured one from the Crystallography Open Database"}, "ground_state": {"method": "r²SCAN", "program": "dft", "energy_above_hull_meV_per_atom": 0, "magnetic_order": "none"}, "notes_on_the_results": {"notes": ["The plasma frequency is 7.34 eV along b, 6.70 along a and 6.12 along c, with a root mean square of 6.74.", "The resistivity times λ is 11.5 × 10⁻¹⁶ Ω m² along b, 13.3 along a and 15.4 along c, with a harmonic mean of 13.2.", "The remaining notes are on the crystal's structure and ground state.", "Only estimates put some other structures of this formula higher, so one may still be lower. They rest on stored DFT results in the DFT code's r²SCAN."]}, "run_times": {"this_property": ["r²SCAN single point with band energies, 5 runs (4 atoms, 480 k-points): from 7 s (bands at 400 k-points) to 14 s (bands at 320 k-points) on 4 vCPUs (AMD EPYC), summing to 57 s.", "r²SCAN single point with band energies, 2 runs (4 atoms, 480 k-points): 8 s (bands at 1,001 k-points) and 11 s (bands at 2,700 k-points) on 16 vCPUs (AMD EPYC).", "BoltzTraP2, band interpolation and Boltzmann transport, 4 runs (4 atoms, 4 bands): from 10 s (160 irreducible k-points) to 53 s (2,700 irreducible k-points) on 4 vCPUs (AMD EPYC), summing to 84 s.", "Together these used 14 vCPU-minutes."]}}